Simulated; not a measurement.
{"formula": "Ca6HfO8", "space_group": "Fm-3m", "property": "surface energy and band edges", "of": {"face": "(2 1 0)", "terminations": ["O, with 2 Ca (out of Ca2HfO2) at 0.25 Å and O at 0.51 Å beneath it as cut", "HfO2 (out of Ca2HfO2), with O at 0.94 Å beneath it as cut"]}, "method": {"name": "r²SCAN on a slab, with HSE06 for the band edges that are marked so", "program": "dft", "known_error": "In our tests on ten faces, ionisation energies were on average 0.4 eV off in HSE06 and 0.8 in r²SCAN, and up to 1.1 and 1.7 too low (MgO), and seven faces' affinities 0.3 and 0.4 eV off on average, and up to 0.9 and 1.2; the surface energy is untested."}, "notes": ["The band edges are the crystal's own, and leave out the face's states in the gap, which either side may hold.", "The cut isn't flat, but goes round some atoms.", "The cut breaks 17.7 Ca–O (2.38 to 2.40 Å) and 3.0 Hf–O (2.10 Å) bonds per nm², for the two new faces together.", "The slab's two sides differ, so its energy and stress are their means, and any pair of numbers is in the order of the terminations.", "The slab is bare and stoichiometric. A learned potential (PET-OMat) chose its cut and starting positions, from which r²SCAN relaxed it, with its middle held. A reconstruction may have been missed.", "The values leave out spin–orbit coupling.", "The remaining notes are on the crystal's structure and ground state.", "The gap in r²SCAN is typically 20 to 30% too narrow, by our tests."], "caution": "Some of these results are doubtful; see the notes after them.", "values": {"mean_surface_energy_J_per_m2": 1.37, "ionisation_energy_eV": [4.78, 5.45], "electron_affinity_eV": [0.08, 0.75], "ionisation_energy_hse06_eV": [5.45, 6.1], "electron_affinity_hse06_eV": [-0.4, 0.26], "filled_surface_states_above_valence_top_eV": 0.9, "empty_surface_states_below_conduction_bottom_eV": 0.95, "mean_tensile_surface_stress_averaged_over_directions_N_per_m": 0.5, "outer_atoms_move_out_from_slab_middle_A": [{"O": -0.03}, {"Hf": -0.22, "O": 0.04}]}, "structure": {"cell": {"a": 9.529}, "sites": [["Ca", "24d", 0, 0.25, 0.25], ["Hf", "4a", 0, 0, 0], ["O", "8c", 0.25, 0.25, 0.25], ["O", "24e", 0.2202, 0, 0]], "relaxed_in": "r²SCAN", "starting_structure": "a calculated one from the Materials Project", "slab": {"atoms": 120, "thickness_A": 17.0, "surface_cell": {"a": 9.53, "b": 11.67, "gamma": 114.1}}}, "ground_state": {"method": "r²SCAN", "program": "dft", "energy_above_hull_meV_per_atom": 12, "magnetic_order": "none"}, "notes_on_the_results": {"notes": ["The lowest of the face's empty states lies only 1.03 eV under the lower of the two vacuum levels. If it's on that side, it may reach well outside the face.", "Another cut of this face gives 1.32 J/m², as the mean of its two sides."]}, "run_times": {"this_property": ["The learned potential PET-OMat, first guess at the structure, which DFT may not use (15 atoms): 10 s on 4 vCPUs (AMD EPYC).", "The learned potential PET-OMat, screening and relaxations of candidate slabs, 2 runs (at most 128 atoms): 56 s (1 face) and 2.6 min (7 faces) on 16 vCPUs.", "r²SCAN single point, 10 runs (cell with vacuum): from 24 s (75 atoms, 9 k-points) to 2.4 min (120 atoms, 9 k-points) on 16 vCPUs (AMD EPYC), summing to 13 min.", "r²SCAN single point, 4 runs: from 8 s (15 atoms, 54 k-points) to 31 s (45 atoms, 9 k-points, cell with vacuum) on 4 vCPUs (AMD EPYC), summing to 81 s.", "r²SCAN relaxation in a fixed cell, 6 runs (cell with vacuum): from 23 s (45 atoms, 9 k-points, 5 steps) to 82 s (120 atoms, 4 k-points, 5 steps) on 16 vCPUs (AMD EPYC), summing to 5.2 min.", "r²SCAN single point with band energies, 3 runs (9 k-points, bands at 10 k-points, cell with vacuum): from 62 s (75 atoms) to 4.2 min (120 atoms) on 16 vCPUs, summing to 8.8 min.", "r²SCAN single point with band energies (15 atoms, 3×3×3 k-mesh, bands at 1 k-point): 6 s on 4 vCPUs (AMD EPYC).", "HSE06 single point (15 atoms, 3×3×3 k-mesh): 8 s on 16 vCPUs (AMD EPYC).", "HSE06 single point (45 atoms, 4 k-points, cell with vacuum): 5.4 min on 16 vCPUs (AMD EPYC).", "HSE06 single point, 2 runs (75 atoms, 4 k-points, cell with vacuum): 30 to 36 min each on 32 vCPUs (AMD EPYC).", "Together these used 45 vCPU-hours.", "These runs were for 3 cuts of its faces together."]}}